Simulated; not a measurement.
{"formula": "Ba12Sb5P2", "space_group": "C2/m", "property": "magnetic ground state among collinear orders", "method": {"name": "r²SCAN+rVV10", "program": "dft", "known_error": "On metals with no moment on V to Ni or in an f shell in our tests, it told rightly whether a magnet has a net moment or is an antiferromagnet in 4 of 7, gave moments to 7 of 18 that have no magnetic order, and made weak magnets' moments several times too large. Its competing phases and elements may have used any of our builds. Put on one zero, their energies agreed within 0.13 meV per atom in nine of ten, but about one magnetic run in fifty ended in another state."}, "notes": ["The moments are spins alone, and a site's is that within a sphere whose radius is about 0.4 of its atom's shortest bond.", "A label such as Ba1 counts that element's sites, in the structure's order.", "The values with spin–orbit coupling rest on a further run, with no atom moved and the spins started along c. All the others leave it out.", "The polarisation is averaged over about 0.1 eV."], "caution": "Some of these results are doubtful; see the notes after them.", "values": {"magnetic_order": "ferromagnetic", "kind_of_order_is_decided_in_this_method": false, "net_moment_μB_per_formula_unit": 2.69, "magnetisation_T": 0.035, "site_moments_μB": {"Ba1": 0.04, "Ba2": 0.03, "Ba3": 0.04, "Ba4": 0.03}, "spin_polarisation_at_fermi_level_percent": 31, "with_spin_orbit": {"net_spin_moment_μB_per_formula_unit": 2.77}, "without_it_on_the_same_k_points": {"net_spin_moment_μB_per_formula_unit": 2.77}, "list_of_orders": [{"order": "parallel spins", "energy_meV_per_magnetic_atom": -1.5}, {"order": "no moments", "energy_meV_per_magnetic_atom": 27}]}, "structure": {"cell": {"a": 18.908, "b": 8.967, "c": 11.115, "beta": 106.35}, "sites": [["Ba", "4i", 0.022, 0, 0.3182], ["Ba", "4i", 0.4979, 0, 0.2943], ["Ba", "8j", 0.1484, 0.2536, 0.0709], ["Ba", "8j", 0.1747, 0.2735, 0.5899], ["Sb", "2a", 0, 0, 0], ["Sb", "4i", 0.3032, 0, 0.1414], ["Sb", "4i", 0.3129, 0, 0.6697], ["P", "4h", 0, 0.2503, 0.5]], "relaxed_in": "r²SCAN+rVV10", "starting_structure": "a calculated one from the Alexandria database"}, "ground_state": {"method": "r²SCAN+rVV10", "program": "dft", "energy_above_hull_meV_per_atom": 101}, "notes_on_the_results": {"notes": ["By their coarse meshes of k-points, the list's energies can be several meV off.", "The magnetic order is undecided, since the lowest states are too close to rank with confidence. One of them has a net moment of 1.0 μB per formula unit, and the values are for another. DFT often gives a metal weak moments that the real one lacks, so this one's may not be real.", "This is the lowest state found from ten collinear starts. The list's distances and energies, per magnetic atom, are from rougher runs with fewer k-points, on the structure relaxed from parallel spins. With the two compared states relaxed and with the full k-points, the best other state lies 26 meV per magnetic atom higher. Most of the moment lies outside the spheres of the atoms that count as magnetic, so these energies aren't couplings between those atoms' spins. The atoms that count as magnetic here are all of the Ba and 1/5 of the Sb."]}}